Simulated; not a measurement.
{"formula": "AgSnF5", "space_group": "C2/c", "property": "infrared spectrum", "method": {"name": "r²SCAN, from the harmonic vibrations at Γ and the Born charges", "program": "dft", "known_error": "In our tests of r²SCAN on 200 measured infrared and Raman lines of 41 crystals, half of the frequencies were within 1.6% and nine in ten within 7%, soft ones worst, but no intensity was compared with a measurement."}, "notes": ["By symmetry, the optical modes are 8Ag + 10Bg, seen in Raman spectra alone; and 10Au + 11Bu, seen in infrared spectra alone.", "Only a few kinds of bond are examined in naming a mode's motion, so it may also stretch others.", "The lines are at their harmonic, transverse frequencies, and a negative one is imaginary. Stability away from Γ wasn't calculated. Intensities are areas, averaged over directions and for a mole of the formula as it's written. A relative one has the largest as 100, and is null where symmetry forbids the line. Brackets give the direction of the field that is absorbed. Only the main shares of the kinetic energy are given.", "The values leave out spin–orbit coupling.", "The remaining notes are on the crystal's structure and ground state.", "r²SCAN puts Cu's and Ag's filled d levels too high, so such a compound's gap is typically 1 to 2 eV too narrow, and can close."], "caution": "Some of these results are doubtful; see the notes after them.", "structure": {"cell": {"a": 9.196, "b": 6.722, "c": 8.168, "beta": 113.82}, "sites": [["Ag", "4e", 0, 0.5148, 0.25], ["Sn", "4a", 0, 0, 0], ["F", "4e", 0, 0.9694, 0.25], ["F", "8f", 0.0455, 0.2842, 0.503], ["F", "8f", 0.2248, 0.0607, 0.1089]], "relaxed_in": "r²SCAN", "starting_structure": "a calculated one from the Open Quantum Materials Database"}, "values": {"infrared_active_lines": 21, "strongest_line_cm-1": 605, "its_intensity_km_per_mol": 298, "total_intensity_km_per_mol": 1409, "highest_polar_longitudinal_frequency_cm-1": 652, "lines": [{"frequency_cm-1": -22, "symmetry": "Bg", "relative_intensity": null, "raman_active": true, "kinetic_energy": "F 98%"}, {"frequency_cm-1": 36, "symmetry": "Ag", "relative_intensity": null, "raman_active": true, "kinetic_energy": "Ag 61%, F 39%"}, {"frequency_cm-1": 37, "symmetry": "Bg", "relative_intensity": null, "raman_active": true, "kinetic_energy": "F 82%, Ag 18%"}, {"frequency_cm-1": 60, "symmetry": "Bu (⊥ b)", "relative_intensity": 3, "raman_active": false, "kinetic_energy": "Ag 50%, F 29%, Sn 20%"}, {"frequency_cm-1": 68, "symmetry": "Ag", "relative_intensity": null, "raman_active": true, "kinetic_energy": "F 81%, Ag 19%"}, {"frequency_cm-1": 73, "symmetry": "Bu (⊥ b)", "relative_intensity": 0, "raman_active": false, "kinetic_energy": "F 50%, Sn 44%"}, {"frequency_cm-1": 76, "symmetry": "Au (∥ b)", "relative_intensity": 13, "raman_active": false, "kinetic_energy": "Ag 61%, F 25%"}, {"frequency_cm-1": 89, "symmetry": "Bg", "relative_intensity": null, "raman_active": true, "kinetic_energy": "Ag 99%"}, {"frequency_cm-1": 91, "symmetry": "Au (∥ b)", "relative_intensity": 0, "raman_active": false, "kinetic_energy": "F 52%, Sn 46%"}, {"frequency_cm-1": 99, "symmetry": "Ag", "relative_intensity": null, "raman_active": true, "kinetic_energy": "F 81%, Ag 19%"}, {"frequency_cm-1": 124, "symmetry": "Bg", "relative_intensity": null, "raman_active": true, "kinetic_energy": "Ag 76%, F 24%"}, {"frequency_cm-1": 124, "symmetry": "Au (∥ b)", "relative_intensity": 0, "raman_active": false, "kinetic_energy": "F 95%"}, {"frequency_cm-1": 125, "symmetry": "Bu (⊥ b)", "relative_intensity": 11, "raman_active": false, "kinetic_energy": "Ag 55%, F 27%, Sn 18%"}, {"frequency_cm-1": 135, "symmetry": "Bu (⊥ b)", "relative_intensity": 9, "raman_active": false, "kinetic_energy": "F 73%, Sn 19%"}, {"frequency_cm-1": 144, "symmetry": "Ag", "relative_intensity": null, "raman_active": true, "kinetic_energy": "F 99%"}, {"frequency_cm-1": 147, "symmetry": "Au (∥ b)", "relative_intensity": 0, "raman_active": false, "kinetic_energy": "F 95%"}, {"frequency_cm-1": 158, "symmetry": "Bu (⊥ b)", "relative_intensity": 7, "raman_active": false, "kinetic_energy": "F 96%"}, {"frequency_cm-1": 171, "symmetry": "Bg", "relative_intensity": null, "raman_active": true, "kinetic_energy": "F 97%"}, {"frequency_cm-1": 188, "symmetry": "Bu (⊥ b)", "relative_intensity": 68, "raman_active": false, "kinetic_energy": "F 81%"}, {"frequency_cm-1": 198, "symmetry": "Au (∥ b)", "relative_intensity": 0, "raman_active": false, "kinetic_energy": "F 75%, Sn 24%"}, {"frequency_cm-1": 213, "symmetry": "Au (∥ b)", "relative_intensity": 1, "raman_active": false, "kinetic_energy": "F 67%, Sn 31%"}, {"frequency_cm-1": 213, "symmetry": "Bu (⊥ b)", "relative_intensity": 15, "raman_active": false, "kinetic_energy": "F 72%, Sn 25%"}, {"frequency_cm-1": 224, "symmetry": "Bg", "relative_intensity": null, "raman_active": true, "kinetic_energy": "F 100%"}, {"frequency_cm-1": 228, "symmetry": "Au (∥ b)", "relative_intensity": 27, "raman_active": false, "kinetic_energy": "F 71%, Sn 29%"}, {"frequency_cm-1": 231, "symmetry": "Bu (⊥ b)", "relative_intensity": 13, "raman_active": false, "kinetic_energy": "F 61%, Sn 34%"}, {"frequency_cm-1": 235, "symmetry": "Ag", "relative_intensity": null, "raman_active": true, "kinetic_energy": "F 100%"}, {"frequency_cm-1": 237, "symmetry": "Ag", "relative_intensity": null, "raman_active": true, "kinetic_energy": "F 100%"}, {"frequency_cm-1": 247, "symmetry": "Bg", "relative_intensity": null, "raman_active": true, "kinetic_energy": "F 99%"}, {"frequency_cm-1": 303, "symmetry": "Au (∥ b)", "relative_intensity": 2, "raman_active": false, "kinetic_energy": "Sn 68%, F 32%"}, {"frequency_cm-1": 475, "symmetry": "Ag", "relative_intensity": null, "raman_active": true, "kinetic_energy": "F 100%", "motion": "stretches Sn–F"}, {"frequency_cm-1": 488, "symmetry": "Bg", "relative_intensity": null, "raman_active": true, "kinetic_energy": "F 100%", "motion": "stretches Sn–F"}, {"frequency_cm-1": 503, "symmetry": "Bg", "relative_intensity": null, "raman_active": true, "kinetic_energy": "F 100%", "motion": "stretches Sn–F"}, {"frequency_cm-1": 525, "symmetry": "Bu (⊥ b)", "relative_intensity": 96, "raman_active": false, "kinetic_energy": "F 93%", "motion": "stretches Sn–F"}, {"frequency_cm-1": 559, "symmetry": "Bu (⊥ b)", "relative_intensity": 8, "raman_active": false, "kinetic_energy": "F 79%, Sn 21%", "motion": "stretches Sn–F"}, {"frequency_cm-1": 563, "symmetry": "Au (∥ b)", "relative_intensity": 93, "raman_active": false, "kinetic_energy": "F 78%, Sn 22%", "motion": "stretches Sn–F"}, {"frequency_cm-1": 580, "symmetry": "Ag", "relative_intensity": null, "raman_active": true, "kinetic_energy": "F 100%", "motion": "stretches Sn–F"}, {"frequency_cm-1": 605, "symmetry": "Bu (⊥ b)", "relative_intensity": 100, "raman_active": false, "kinetic_energy": "F 80%, Sn 20%", "motion": "stretches Sn–F"}, {"frequency_cm-1": 606, "symmetry": "Au (∥ b)", "relative_intensity": 5, "raman_active": false, "kinetic_energy": "F 80%, Sn 20%", "motion": "stretches Sn–F"}, {"frequency_cm-1": 607, "symmetry": "Bg", "relative_intensity": null, "raman_active": true, "kinetic_energy": "F 100%", "motion": "stretches Sn–F"}]}, "ground_state": {"method": "r²SCAN", "program": "dft", "energy_above_hull_meV_per_atom": 2, "magnetic_order": "none"}, "notes_on_the_results": {"notes": ["The second strongest line, at 525 cm⁻¹, is 96% as strong as the strongest, so a small error could make them change places.", "The Born charges, as means over directions and each element's atoms, are 1.34 for Ag, 3.83 for Sn and −1.03 for F. A line's dipole needn't follow from the mean Born charges, since their principal values run from −2.28 to −0.61 for F.", "The lowest vibration at Γ, at 22i cm⁻¹, is too near zero to tell whether the crystal would distort.", "The remaining notes are on the crystal's structure and ground state.", "The crystal's relaxation moved far from the starting structure."]}, "run_times": {"this_property": ["r²SCAN DFPT Γ-point phonons, permittivity and Born charges with their ground state (14 atoms, 75 k-points, further k-points of its own for the field's response): 92 s on 16 vCPUs (Intel Xeon)."]}}